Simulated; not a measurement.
{"formula": "RbTlCaF4", "space_group": "I4mm", "property": "relaxed structure and formation energy", "method": {"name": "r²SCAN", "program": "our DFT code", "known_error": "On oxides and halides in our tests, it missed measured formation enthalpies by 0.07 eV per atom and volumes by 1% on average. Its competing phases and elements may have used any of our builds. Put on one zero, their energies agreed within 0.13 meV per atom in nine of ten, but about one magnetic run in fifty ended in another state."}, "notes": ["A learned potential took the relaxation's first steps, and DFT finished it. No distortion of lower symmetry was looked for, except any that an order of spins or orbitals brings, so the crystal may be unstable against one.", "The values with spin–orbit coupling rest on a further run, with no atom moved. All the others leave it out. In our tests on six compounds, our DFT code and VASP differed by 0.01 eV per atom on average in the coupling's effect on the formation energy.", "The hull is built from a list of measured and predicted phases of these elements, in the same method. Most of those were relaxed by a learned potential and then loosely by DFT, which in a few left the potential's cell as it was.", "Without spin–orbit coupling, which lowers free atoms of Tl, Pb, Bi and Po, the cohesive energy is too high.", "A label such as F1 counts that element's sites, in the structure's order.", "The formation energy is relative to bcc Rb, hcp Tl, fcc Ca and F₂ molecules.", "Our list of phases has no other structure of this formula, so none was compared.", "Without spin–orbit coupling, the gap in r²SCAN of a halide of Tl or Pb is typically about 10% too narrow.", "With spin–orbit coupling a gap in r²SCAN is usually too narrow, so it needn't be nearer the real one than the gap without."], "structure": {"cell": {"a": 4.415, "c": 13.915}, "sites": [["Rb", "2a", 0, 0, 0], ["Tl", "2a", 0, 0, 0.2995], ["Ca", "2a", 0, 0, 0.6461], ["F", "2a", 0, 0, 0.4819], ["F", "2a", 0, 0, 0.8064], ["F", "4b", 0, 0.5, 0.1405]], "relaxed_in": "r²SCAN", "before_relaxation": {"source": "a calculated one from the Alexandria database", "space_group": "I4mm", "cell": {"a": 4.485, "c": 14.133}, "sites": [["Rb", "2a", 0, 0, 0], ["Tl", "2a", 0, 0, 0.3011], ["Ca", "2a", 0, 0, 0.6466], ["F", "2a", 0, 0, 0.4826], ["F", "2a", 0, 0, 0.8067], ["F", "4b", 0, 0.5, 0.141]]}}, "values": {"formation_energy_eV_per_atom": -3.154, "energy_above_hull_meV_per_atom": 42, "cohesive_energy_eV_per_atom": 4.36, "band_gap_eV": 4.68, "gap_is_direct": true, "least_direct_gap_eV": 4.68, "density_g_per_cm3": 4.97, "volume_Å3_per_atom": 19.37, "magnetic_order": "none", "formation_energy_with_spin_orbit_eV_per_atom": -3.127, "band_gap_with_spin_orbit_eV": 4.41, "least_direct_gap_with_spin_orbit_eV": 4.41, "dimensions_of_bonding": 3, "is_polar": true, "nearest_neighbours_Å": {"Ca–F": 2.21, "Tl–F": 2.54, "Rb–F": 2.69}, "neighbours": {"Rb": "9 F (1 at 2.69, 4 at 2.95 and 4 at 3.13 Å)", "Tl": "1 F at 2.54 Å [8 more F at 3.12 to 3.13 Å]", "Ca": "6 F (4 at 2.21, 1 at 2.23 and 1 at 2.29 Å) [CaF₆ octahedron]", "F1": "1 Ca at 2.29 Å, 1 Tl at 2.54 Å and 4 Rb at 3.13 Å", "F2": "1 Ca at 2.23 Å and 1 Rb at 2.69 Å", "F3": "2 Ca at 2.21 Å (176° apart) and 2 Rb at 2.95 Å"}, "shortest_distances_of_other_pairs_Å": {"Rb–Ca": 3.73, "Tl–Ca": 3.78}, "lowest_mixture_of_other_formulas": [{"formula": "RbCaF3", "space_group": "Pnma", "share_of_atoms": 0.714, "formation_energy_eV_per_atom": -3.722, "structure_is_by_analogy": true}, {"formula": "TlF", "space_group": "Pbcm", "share_of_atoms": 0.286, "formation_energy_eV_per_atom": -1.882, "structure_is_from": "the Materials Project"}], "energy_above_that_mixture_meV_per_atom": 42}, "notes_on_the_results": {"notes": ["Through its 6 F, Ca shares corners with 4 Ca (Ca–F–Ca 176°). That count leaves out Rb and Tl.", "No moments survive from a start with parallel spins.", "The band gap is direct, at the zone-boundary point k = (0.5, 0, 0.5). Here k is in the reciprocal axes of the conventional cell."]}, "run_times": {"relaxation_and_ground_state": ["The learned potential PET-MAD, first guess at the structure, which DFT may not use (7 atoms): 15 s on 4 vCPUs (AMD EPYC).", "Our DFT code, r²SCAN single point, 2 runs (7 atoms, 75 k-points): 4 s and 6 s (spin-polarised) on 4 vCPUs (AMD EPYC).", "Our DFT code, r²SCAN relaxation, 2 runs (7 atoms): 5 s (75 k-points, 7 steps) and 7 s (288 k-points, 2 steps) on 4 vCPUs (AMD EPYC).", "Our DFT code, r²SCAN single point with band energies, 2 runs (7 atoms, 75 k-points): 9 s (bands at 18 k-points) and 15 s (bands at 54 k-points) on 4 vCPUs (Intel Xeon).", "Our DFT code, r²SCAN+SOC single point with band energies (7 atoms, 75 k-points, bands at 7 k-points): 11 s on 4 vCPUs (Intel Xeon).", "Our DFT code, r²SCAN+SOC single point with band energies (7 atoms, 75 k-points, with a search for the band edges over many further k-points): 5 s on 16 vCPUs (AMD EPYC).", "Together these used 6.1 vCPU-minutes."]}}